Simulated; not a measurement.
{"formula": "FeCo2", "space_group": "Cmcm", "property": "Bader charges", "method": {"name": "r²SCAN, with Bader's analysis of the density", "program": "our DFT code", "known_error": "In our tests on over 100 crystals, our DFT code's and VASP's mean charges of an element differed by 0.01 e in the median, and by about 0.3 e at most, in perchlorates, where our DFT code's match a calculation with all the electrons."}, "notes": ["Sites are numbered by element in the order of the structure's list, and are given only where an element's atoms differ by 0.05 e or more.", "A Bader charge is not an oxidation state: in a salt it's usually smaller, and in an alloy it also counts how the atoms share the space.", "Our own script averages the atoms' charges, and gives any maximum of the density on a bond between two like atoms of a non-metal or metalloid to those atoms.", "Electrons between the atoms, as in an electride, count as an atom's unless the density has a maximum there.", "The remaining notes are on the crystal's structure and ground state.", "r²SCAN puts the magnetic metals Cr, Fe and Co too low in energy beside many of their compounds, so one that has been made can seem unstable, most of all where that element is among its competing phases.", "r²SCAN can give a metal moments that are too large, or that the real one lacks, and can choose the wrong order."], "caution": "The crystal's structure or ground state is in some doubt; see the notes after the results.", "structure": {"cell": {"a": 3.989, "b": 12.029, "c": 2.811}, "sites": [["Fe", "4c", 0, 0.0854, 0.25], ["Co", "4c", 0, 0.4173, 0.25], ["Co", "4c", 0, 0.7506, 0.25]], "relaxed_in": "r²SCAN", "starting_structure": "a calculated one from the Alexandria database"}, "values": {"mean_charges_e": {"Fe": 0.2, "Co": -0.1}, "charges_of_unlike_sites_e": {"Co1": -0.13, "Co2": -0.07}, "mean_basin_volumes_Å3": {"Fe": 10.9, "Co": 11.4}}, "ground_state": {"method": "r²SCAN", "program": "our DFT code", "energy_above_hull_meV_per_atom": 41, "magnetic_order": "ferromagnetic"}, "notes_on_the_results": {"notes": ["The remaining notes are on the crystal's structure and ground state.", "Another structure of this formula, one from Alexandria in space group P4/mmm, lies 29 meV per atom below the crystal."]}, "run_times": {"this_property": ["Our DFT code, r²SCAN single point with Bader charges (6 atoms, 1,296 k-points, spin-polarised): 2.0 min on 4 vCPUs (Intel Xeon)."]}}